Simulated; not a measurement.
{"formula": "Pd2Ag3Au2", "space_group": "C2/m", "property": "Mössbauer parameters", "of": {"nucleus": "197Au"}, "method": {"name": "r²SCAN", "program": "dft", "known_error": "Those of linear gold(I) were 11 to 38% too small, and those of square-planar gold(III) up to 1.9 mm/s off, most of all where the measured one is near zero."}, "notes": ["Spin–orbit coupling is left out, which can move the gradients at and beside Au. In our tests it moved some heavy elements' by next to nothing, and Bi's in Bi₂Se₃ by over half."], "values": {"sites": {"Au": {"isomer_shift_mm_per_s": null, "quadrupole_splitting_mm_per_s": -0.42, "Vzz_1e21_V_per_m2": -3.7, "asymmetry": 0.71, "Vzz_axis": "at 33° to its shortest bond (to Pd)"}}}, "structure": {"cell": {"a": 9.015, "b": 4.074, "c": 6.389, "beta": 98.43}, "sites": [["Pd", "4i", 0.286, 0, 0.8596], ["Ag", "2a", 0, 0, 0], ["Ag", "4i", 0.1437, 0, 0.4283], ["Au", "4i", 0.4268, 0, 0.2814]], "relaxed_in": "r²SCAN", "starting_structure": "a calculated one from the Alexandria database"}, "ground_state": {"method": "r²SCAN", "program": "dft", "energy_above_hull_meV_per_atom": 3, "magnetic_order": "none"}, "notes_on_the_results": {"notes": ["The parameters are for atoms at rest. Velocities are for the γ ray of 77.3 keV. The splitting has the sign of eQVzz, for the ground level's tabulated quadrupole moment Q of +547 mb (Stone, IAEA, INDC(NDS)-0833, 2021).", "At Au the isomer shift comes out as +1.00 mm/s.", "By Löwdin's projections in the DFT code, Au's d orbitals hold 9.78 electrons, and dxy + dx²−y² − (dxz + dyz)/2 − dz² is +0.01, with z along the axis of Vzz. These counts move charge from anions to cations, so they compare only between sites with like neighbours, and to about 0.03 electron. A positive imbalance makes Vzz more positive, but uneven p orbitals, which aren't counted, often outweigh it.", "The isomer shift is against a source in Pt, from the density at the nucleus by a straight line that is fitted to the measured shifts of 12 sites. It misses those by nearly a fifth of their range, so the shift isn't given as a value."]}, "run_times": {"this_property": ["r²SCAN single point with electric field gradients (7 atoms, 3,520 k-points): 59 s on 16 vCPUs (Intel Xeon).", "r²SCAN single point with electric field gradients on a coarser k-mesh as a check (7 atoms, 1,600 k-points): 42 s on 4 vCPUs (Intel Xeon).", "r²SCAN single point (7 atoms, 784 k-points): 16 s on 16 vCPUs (AMD EPYC).", "Together these used 23 vCPU-minutes."]}}